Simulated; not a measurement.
{"formula": "KAgCrCl6", "space_group": "C2", "property": "effective masses", "method": {"name": "r²SCAN+U+rVV10 without spin–orbit coupling or phonons, as the bare bands' conductivity masses, averaged over each edge's carriers at 300 K", "program": "The DFT code and BoltzTraP2 26.3.1"}, "notes": ["A carrier's mass is the harmonic mean over directions.", "The distance to the next band is the least at one k-point, among the states within 0.1 eV of the edge.", "The moments are held in their order, which a real crystal may have lost at 300 K. Another order, even of nearly the same energy, can halve or double a heavy mass.", "Values are capped at 50 mₑ. A heavier mass is only rough, and the interpolation's noise can make it far too light.", "The magnetic cell is 4 times as large as the crystal's primitive cell. That folds the bands, so the next band can be the same one, brought from another wavevector.", "These masses can depend strongly on the U, and with the same U two codes differed by a quarter in one of our tests. Real carriers in such a crystal may hop as small polarons, which are left out.", "The remaining notes are on the crystal's structure and ground state.", "r²SCAN+U+rVV10 can choose the wrong magnetic order, or give one to a crystal that really has none."], "caution": "Some of these results are doubtful; see the notes after them.", "values": {"electron_mass_mₑ": 17, "electron_masses_by_direction_mₑ": {"along b": 6.1, "at 14° from [101]": "over 50", "at 14° from [10−1]": "over 50"}, "electron_density_of_states_mass_mₑ": 15, "effective_density_of_conduction_states_at_300_K_per_cm3": 1.4e+21, "distance_to_the_next_conduction_band_of_its_spin_eV": 0.0, "hole_mass_mₑ": 17, "hole_masses_by_direction_mₑ": {"along b": 8.1, "at 15° from a": 25, "at 15° from the normal to the ab plane": "over 50"}, "hole_density_of_states_mass_mₑ": 9.4, "effective_density_of_valence_states_at_300_K_per_cm3": 7.2e+20, "distance_to_the_next_valence_band_of_its_spin_eV": 0.01}, "structure": {"cell": {"a": 6.685, "b": 10.792, "c": 6.646, "beta": 92.89}, "sites": [["K", "2a", 0, 0, 0], ["Ag", "2b", 0, 0.6802, 0.5], ["Cr", "2b", 0, 0.3428, 0.5], ["Cl", "4c", 0.1251, 0.506, 0.7143], ["Cl", "4c", 0.1492, 0.203, 0.7238], ["Cl", "4c", 0.205, 0.8403, 0.6847]], "relaxed_in": "r²SCAN+U+rVV10 (U = 1 eV on Cr)", "starting_structure": "a calculated one from the Alexandria database"}, "ground_state": {"method": "r²SCAN+U+rVV10", "program": "dft", "energy_above_hull_meV_per_atom": 59, "magnetic_order": "antiferromagnetic"}, "notes_on_the_results": {"notes": ["Electrons: 6.14 mₑ along b, 77 at 14° from [101] and 190 at 14° from [10−1], with a harmonic mean of 16.6. Their density-of-states mass, with all bands and valleys, is 14.9 mₑ. At the edge's own wavevector, the next band of its spin lies 0.02 eV higher. Among the states within 0.1 eV of the edge, that vertical distance falls to zero.", "Holes: 8.10 mₑ along b, 25.1 at 15° from a and 74 at 15° from the normal to the ab plane, with a harmonic mean of 17.0. Their density-of-states mass, with all bands and valleys, is 9.35 mₑ. At the edge's own wavevector, the next band of its spin lies 0.06 eV lower. Among the states within 0.1 eV of the edge, that vertical distance falls to about 0.01 eV.", "The gap of these bands, 0.59 eV, is well under HSE06's, 1.52, but HSE06 can overstate the gaps of such compounds, so either may be the nearer.", "The real crystal may be a metal, without these band edges.", "The remaining notes are on the crystal's structure and ground state.", "The crystal's relaxation began in space group P312 with 9 atoms in the primitive cell, and didn't keep that symmetry.", "Against the structure on which the magnetic orders were first compared, the lowest one's relaxation strains the crystal by up to 4.8% and shifts atoms by up to 0.17 Å.", "The crystal has moments on Ag, which has no U, and in our tests on such compounds the gap in r²SCAN+U+rVV10 was typically a third of HSE06's."], "on_the_method": {"known_error": "We have no test on magnets or on bands as narrow as its electrons' and holes', whose masses depend strongly on the functional and the U, and whose real carriers often hop as small polarons."}}, "run_times": {"this_property": ["r²SCAN+U+rVV10 single point with band energies, 7 runs (36 atoms, 128 k-points, spin-polarised): from 92 s (bands at 21 k-points) to 11 min (bands at 160 k-points) on 16 vCPUs, summing to 47 min.", "BoltzTraP2, band interpolation and Boltzmann transport (36 atoms, 18 bands, 135 irreducible k-points): 4 s on 4 vCPUs (AMD EPYC).", "Together these used 12 vCPU-hours."]}}